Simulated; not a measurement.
{"series": "Core levels of the products of the adsorption of Hf(MeCp)2Me(OMe) on the metals, nitrides and oxides that meet in selective deposition", "what_changes": "the surface", "about": "These values are gathered from the members' own records, and the series may have further members that aren't given here. A pair of members is compared in the methods that have both. The methods disagree on it if two put it in opposite orders, each by more than any stated margin, and it's otherwise too close to tell if one is within that margin. Signs are counted likewise. A percentage is null where the mean size is within the margin. Agreement between methods doesn't show that they're right.", "quantities": [{"quantity": "Hf 4f7/2 binding energy from the Fermi level, in eV", "methods_and_checks": ["Plane-wave PAW DFT in VASP 6.6.1, as the difference of total energies with and without a core hole, corrected on a surface for the hole's periodic images. Each functional takes the same structure, which r²SCAN+rVV10 in our DFT code relaxed, mostly from a learned potential's proposal. Each element's binding energies are tied to one measured line, so the functionals' agreement on their size shows little, and it's their changes between members that test them. The runs have a frozen core, and on our test molecules r²SCAN's 2p shifts of Al, Si, P and S were on average 6 to 7% larger than all-electron PySCF's, by up to 0.6 eV, and some metals' were off by as large a share or more. A small shift whose initial- and final-state parts nearly cancel can be off by a larger one. A member with unlike atoms of an element gives the sort that its note names. Unless the quantity names an element, that atom can be of another element from one member to the next, as the one that binds comes first. Outside metals each face has its own zero, its vacuum level, so a change of binding energy between faces includes that of their potentials, and spectra wouldn't show it as it stands. Members can differ in their site and coverage, and their own records have the known errors."], "members": [{"member": "bare Ru(0001)", "note": "4f7/2 of Hf in C13H17HfO, bonded to O and 10 C, and to 2 Ru of the surface; its sort is unchecked against measurements", "r²SCAN": 15.78, "RPBE": 15.65, "PBEsol": 15.57}, {"member": "Ru(0001), with a quarter layer of O in hcp hollows (2×2)", "note": "4f7/2 of Hf in C13H17HfO, bonded to O and 10 C, and to O of the surface; its sort is unchecked against measurements", "r²SCAN": 16.11, "RPBE": 15.96, "PBEsol": 15.79}, {"member": "bare Mo(110)", "note": "4f7/2 of Hf in C14H20HfO, bonded to O, H and 7 C, and to Mo of the surface; its sort is unchecked against measurements", "r²SCAN": 15.35, "RPBE": 15.24, "PBEsol": 15.15}, {"member": "Mo(110), with half a layer of O in threefold hollows (2×1)", "note": "4f7/2 of Hf in C13H17HfO, bonded to O and 10 C, and to O of the surface; its sort is unchecked against measurements", "r²SCAN": 16.22, "RPBE": 16.06, "PBEsol": 15.92}], "agreement": {"margin": 0.1, "all methods": {"on_each_member's_sign": {"agree": 4, "disagree": 0}, "on_each_pair's_order": {"agree": 5, "disagree": 0, "too_close_to_tell": 1}}, "RPBE against r²SCAN": {"on_each_member's_sign": {"agree": 4, "disagree": 0}, "on_each_pair's_order": {"agree": 5, "disagree": 0, "too_close_to_tell": 1}, "mean_difference": -0.137, "mean_absolute_difference_as_percent_of_the_mean_size": 0.9, "mean_absolute_difference_in_changes_between_members_as_percent_of_their_mean_size": 5.8}, "PBEsol against r²SCAN": {"on_each_member's_sign": {"agree": 4, "disagree": 0}, "on_each_pair's_order": {"agree": 6, "disagree": 0}, "mean_difference": -0.257, "mean_absolute_difference_as_percent_of_the_mean_size": 1.6, "mean_absolute_difference_in_changes_between_members_as_percent_of_their_mean_size": 15.3}}}, {"quantity": "shift from free Hf(MeCp)2Me(OMe)'s Hf bonded to O and 11 C, in eV", "methods_and_checks": ["Plane-wave PAW DFT in VASP 6.6.1, as the difference of total energies with and without a core hole, corrected on a surface for the hole's periodic images. Each functional takes the same structure, which r²SCAN+rVV10 in our DFT code relaxed, mostly from a learned potential's proposal. Each element's binding energies are tied to one measured line, so the functionals' agreement on their size shows little, and it's their changes between members that test them. The runs have a frozen core, and on our test molecules r²SCAN's 2p shifts of Al, Si, P and S were on average 6 to 7% larger than all-electron PySCF's, by up to 0.6 eV, and some metals' were off by as large a share or more. A small shift whose initial- and final-state parts nearly cancel can be off by a larger one. A member with unlike atoms of an element gives the sort that its note names. Unless the quantity names an element, that atom can be of another element from one member to the next, as the one that binds comes first. Outside metals each face has its own zero, its vacuum level, so a change of binding energy between faces includes that of their potentials, and spectra wouldn't show it as it stands. Members can differ in their site and coverage, and their own records have the known errors."], "members": [{"member": "bare Ru(0001)", "note": "4f7/2 of Hf in C13H17HfO, bonded to O and 10 C, and to 2 Ru of the surface; counted from free Hf(MeCp)2Me(OMe)'s Hf bonded to O and 11 C; its sort is unchecked against measurements", "r²SCAN": -0.01, "RPBE": -0.1, "PBEsol": 0.13}, {"member": "Ru(0001), with a quarter layer of O in hcp hollows (2×2)", "note": "4f7/2 of Hf in C13H17HfO, bonded to O and 10 C, and to O of the surface; counted from free Hf(MeCp)2Me(OMe)'s Hf bonded to O and 11 C; its sort is unchecked against measurements", "r²SCAN": 0.49, "RPBE": 0.36, "PBEsol": 0.48}, {"member": "bare Mo(110)", "note": "4f7/2 of Hf in C14H20HfO, bonded to O, H and 7 C, and to Mo of the surface; counted from free Hf(MeCp)2Me(OMe)'s Hf bonded to O and 11 C; its sort is unchecked against measurements", "r²SCAN": -0.84, "RPBE": -0.93, "PBEsol": -0.73}, {"member": "Mo(110), with half a layer of O in threefold hollows (2×1)", "note": "4f7/2 of Hf in C13H17HfO, bonded to O and 10 C, and to O of the surface; counted from free Hf(MeCp)2Me(OMe)'s Hf bonded to O and 11 C; its sort is unchecked against measurements", "r²SCAN": 0.48, "RPBE": 0.34, "PBEsol": 0.46}], "agreement": {"margin": 0.1, "all methods": {"on_each_member's_sign": {"agree": 3, "disagree": 0, "too_close_to_tell": 1}, "on_each_pair's_order": {"agree": 5, "disagree": 0, "too_close_to_tell": 1}}, "RPBE against r²SCAN": {"on_each_member's_sign": {"agree": 3, "disagree": 0, "too_close_to_tell": 1}, "on_each_pair's_order": {"agree": 5, "disagree": 0, "too_close_to_tell": 1}, "mean_difference": -0.113, "mean_absolute_difference_as_percent_of_the_mean_size": 24.7, "mean_absolute_difference_in_changes_between_members_as_percent_of_their_mean_size": 4.2}, "PBEsol against r²SCAN": {"on_each_member's_sign": {"agree": 3, "disagree": 0, "too_close_to_tell": 1}, "on_each_pair's_order": {"agree": 5, "disagree": 0, "too_close_to_tell": 1}, "mean_difference": 0.055, "mean_absolute_difference_as_percent_of_the_mean_size": 15.4, "mean_absolute_difference_in_changes_between_members_as_percent_of_their_mean_size": 13.4}}}, {"quantity": "O 1s binding energy from the Fermi level, in eV", "methods_and_checks": ["Plane-wave PAW DFT in VASP 6.6.1, as the difference of total energies with and without a core hole, corrected on a surface for the hole's periodic images. Each functional takes the same structure, which r²SCAN+rVV10 in our DFT code relaxed, mostly from a learned potential's proposal. Each element's binding energies are tied to one measured line, so the functionals' agreement on their size shows little, and it's their changes between members that test them. The runs have a frozen core, and on our test molecules r²SCAN's 2p shifts of Al, Si, P and S were on average 6 to 7% larger than all-electron PySCF's, by up to 0.6 eV, and some metals' were off by as large a share or more. A small shift whose initial- and final-state parts nearly cancel can be off by a larger one. A member with unlike atoms of an element gives the sort that its note names. Unless the quantity names an element, that atom can be of another element from one member to the next, as the one that binds comes first. Outside metals each face has its own zero, its vacuum level, so a change of binding energy between faces includes that of their potentials, and spectra wouldn't show it as it stands. Members can differ in their site and coverage, and their own records have the known errors."], "members": [{"member": "bare Ru(0001)", "note": "1s of O in C13H17HfO, bonded to C and Hf, and to Ru of the surface; its sort is unchecked against measurements", "r²SCAN": 531.69, "RPBE": 531.65, "PBEsol": 531.8}, {"member": "Ru(0001), with a quarter layer of O in hcp hollows (2×2)", "note": "1s of O in C13H17HfO, bonded to C and Hf; its sort is unchecked against measurements", "r²SCAN": 530.95, "RPBE": 530.94, "PBEsol": 531.02}, {"member": "bare Mo(110)", "note": "1s of O in C14H20HfO, bonded to C and Hf; its sort is unchecked against measurements", "r²SCAN": 531.32, "RPBE": 531.29, "PBEsol": 531.45}, {"member": "Mo(110), with half a layer of O in threefold hollows (2×1)", "note": "1s of O in C13H17HfO, bonded to C and Hf, and to Mo of the surface; its sort is unchecked against measurements", "r²SCAN": 531.56, "RPBE": 531.53, "PBEsol": 531.64}], "agreement": {"margin": 0.1, "all methods": {"on_each_member's_sign": {"agree": 4, "disagree": 0}, "on_each_pair's_order": {"agree": 6, "disagree": 0}}, "RPBE against r²SCAN": {"on_each_member's_sign": {"agree": 4, "disagree": 0}, "on_each_pair's_order": {"agree": 6, "disagree": 0}, "mean_difference": -0.0275, "mean_absolute_difference_as_percent_of_the_mean_size": 0.0, "mean_absolute_difference_in_changes_between_members_as_percent_of_their_mean_size": 3.7}, "PBEsol against r²SCAN": {"on_each_member's_sign": {"agree": 4, "disagree": 0}, "on_each_pair's_order": {"agree": 6, "disagree": 0}, "mean_difference": 0.0975, "mean_absolute_difference_as_percent_of_the_mean_size": 0.0, "mean_absolute_difference_in_changes_between_members_as_percent_of_their_mean_size": 8.5}}}, {"quantity": "shift from free Hf(MeCp)2Me(OMe)'s O bonded to C and Hf, in eV", "methods_and_checks": ["Plane-wave PAW DFT in VASP 6.6.1, as the difference of total energies with and without a core hole, corrected on a surface for the hole's periodic images. Each functional takes the same structure, which r²SCAN+rVV10 in our DFT code relaxed, mostly from a learned potential's proposal. Each element's binding energies are tied to one measured line, so the functionals' agreement on their size shows little, and it's their changes between members that test them. The runs have a frozen core, and on our test molecules r²SCAN's 2p shifts of Al, Si, P and S were on average 6 to 7% larger than all-electron PySCF's, by up to 0.6 eV, and some metals' were off by as large a share or more. A small shift whose initial- and final-state parts nearly cancel can be off by a larger one. A member with unlike atoms of an element gives the sort that its note names. Unless the quantity names an element, that atom can be of another element from one member to the next, as the one that binds comes first. Outside metals each face has its own zero, its vacuum level, so a change of binding energy between faces includes that of their potentials, and spectra wouldn't show it as it stands. Members can differ in their site and coverage, and their own records have the known errors."], "members": [{"member": "bare Ru(0001)", "note": "1s of O in C13H17HfO, bonded to C and Hf, and to Ru of the surface; counted from free Hf(MeCp)2Me(OMe)'s O bonded to C and Hf; its sort is unchecked against measurements", "r²SCAN": 0.3, "RPBE": 0.18, "PBEsol": 0.36}, {"member": "Ru(0001), with a quarter layer of O in hcp hollows (2×2)", "note": "1s of O in C13H17HfO, bonded to C and Hf; counted from free Hf(MeCp)2Me(OMe)'s O bonded to C and Hf; its sort is unchecked against measurements", "r²SCAN": -0.28, "RPBE": -0.38, "PBEsol": -0.29}, {"member": "bare Mo(110)", "note": "1s of O in C14H20HfO, bonded to C and Hf; counted from free Hf(MeCp)2Me(OMe)'s O bonded to C and Hf; its sort is unchecked against measurements", "r²SCAN": -0.49, "RPBE": -0.61, "PBEsol": -0.43}, {"member": "Mo(110), with half a layer of O in threefold hollows (2×1)", "note": "1s of O in C13H17HfO, bonded to C and Hf, and to Mo of the surface; counted from free Hf(MeCp)2Me(OMe)'s O bonded to C and Hf; its sort is unchecked against measurements", "r²SCAN": 0.21, "RPBE": 0.09, "PBEsol": 0.18}], "agreement": {"margin": 0.1, "all methods": {"on_each_member's_sign": {"agree": 3, "disagree": 0, "too_close_to_tell": 1}, "on_each_pair's_order": {"agree": 5, "disagree": 0, "too_close_to_tell": 1}}, "RPBE against r²SCAN": {"on_each_member's_sign": {"agree": 3, "disagree": 0, "too_close_to_tell": 1}, "on_each_pair's_order": {"agree": 5, "disagree": 0, "too_close_to_tell": 1}, "mean_difference": -0.115, "mean_absolute_difference_as_percent_of_the_mean_size": 35.9, "mean_absolute_difference_in_changes_between_members_as_percent_of_their_mean_size": 2.1}, "PBEsol against r²SCAN": {"on_each_member's_sign": {"agree": 4, "disagree": 0}, "on_each_pair's_order": {"agree": 5, "disagree": 0, "too_close_to_tell": 1}, "mean_difference": 0.02, "mean_absolute_difference_as_percent_of_the_mean_size": 12.5, "mean_absolute_difference_in_changes_between_members_as_percent_of_their_mean_size": 11.9}}}, {"quantity": "C 1s binding energy from the Fermi level, in eV", "methods_and_checks": ["Plane-wave PAW DFT in VASP 6.6.1, as the difference of total energies with and without a core hole, corrected on a surface for the hole's periodic images. Each functional takes the same structure, which r²SCAN+rVV10 in our DFT code relaxed, mostly from a learned potential's proposal. Each element's binding energies are tied to one measured line, so the functionals' agreement on their size shows little, and it's their changes between members that test them. The runs have a frozen core, and on our test molecules r²SCAN's 2p shifts of Al, Si, P and S were on average 6 to 7% larger than all-electron PySCF's, by up to 0.6 eV, and some metals' were off by as large a share or more. A small shift whose initial- and final-state parts nearly cancel can be off by a larger one. A member with unlike atoms of an element gives the sort that its note names. Unless the quantity names an element, that atom can be of another element from one member to the next, as the one that binds comes first. Outside metals each face has its own zero, its vacuum level, so a change of binding energy between faces includes that of their potentials, and spectra wouldn't show it as it stands. Members can differ in their site and coverage, and their own records have the known errors."], "members": [{"member": "bare Ru(0001)", "note": "1s of C in CH3, bonded to 3 H, and to 3 Ru of the surface; its sort is unchecked against measurements", "r²SCAN": 284.26, "RPBE": 284.31, "PBEsol": 284.37}, {"member": "Ru(0001), with a quarter layer of O in hcp hollows (2×2)", "note": "1s of C in CH3, bonded to 3 H, and to Ru of the surface; its sort is unchecked against measurements", "r²SCAN": 282.56, "RPBE": 282.67, "PBEsol": 282.69}, {"member": "bare Mo(110)", "note": "1s of C in C14H20HfO, bonded to H and 2 C, and to 2 Mo of the surface; its sort is unchecked against measurements", "r²SCAN": 284.1, "RPBE": 284.16, "PBEsol": 284.27}, {"member": "Mo(110), with half a layer of O in threefold hollows (2×1)", "note": "1s of C in CH3, bonded to 3 H, and to 2 Mo of the surface; its sort is unchecked against measurements", "r²SCAN": 283.48, "RPBE": 283.56, "PBEsol": 283.6}]}, {"quantity": "shift from free Hf(MeCp)2Me(OMe)'s C bonded to 3 H and Hf, in eV", "methods_and_checks": ["Plane-wave PAW DFT in VASP 6.6.1, as the difference of total energies with and without a core hole, corrected on a surface for the hole's periodic images. Each functional takes the same structure, which r²SCAN+rVV10 in our DFT code relaxed, mostly from a learned potential's proposal. Each element's binding energies are tied to one measured line, so the functionals' agreement on their size shows little, and it's their changes between members that test them. The runs have a frozen core, and on our test molecules r²SCAN's 2p shifts of Al, Si, P and S were on average 6 to 7% larger than all-electron PySCF's, by up to 0.6 eV, and some metals' were off by as large a share or more. A small shift whose initial- and final-state parts nearly cancel can be off by a larger one. A member with unlike atoms of an element gives the sort that its note names. Unless the quantity names an element, that atom can be of another element from one member to the next, as the one that binds comes first. Outside metals each face has its own zero, its vacuum level, so a change of binding energy between faces includes that of their potentials, and spectra wouldn't show it as it stands. Members can differ in their site and coverage, and their own records have the known errors."], "members": [{"member": "bare Ru(0001)", "note": "1s of C in CH3, bonded to 3 H, and to 3 Ru of the surface; counted from free Hf(MeCp)2Me(OMe)'s C bonded to 3 H and Hf; its sort is unchecked against measurements", "r²SCAN": 1.13, "RPBE": 1.02, "PBEsol": 1.23}, {"member": "Ru(0001), with a quarter layer of O in hcp hollows (2×2)", "note": "1s of C in CH3, bonded to 3 H, and to Ru of the surface; counted from free Hf(MeCp)2Me(OMe)'s C bonded to 3 H and Hf; its sort is unchecked against measurements", "r²SCAN": -0.4, "RPBE": -0.47, "PBEsol": -0.32}, {"member": "bare Mo(110)", "note": "1s of C in C14H20HfO, bonded to 3 H and Hf, and to 2 Mo of the surface; counted from free Hf(MeCp)2Me(OMe)'s C bonded to 3 H and Hf; its sort is unchecked against measurements", "r²SCAN": 0.35, "RPBE": 0.23, "PBEsol": 0.45}, {"member": "Mo(110), with half a layer of O in threefold hollows (2×1)", "note": "1s of C in CH3, bonded to 3 H, and to 2 Mo of the surface; counted from free Hf(MeCp)2Me(OMe)'s C bonded to 3 H and Hf; its sort is unchecked against measurements", "r²SCAN": 0.4, "RPBE": 0.3, "PBEsol": 0.45}], "agreement": {"margin": 0.1, "all methods": {"on_each_member's_sign": {"agree": 4, "disagree": 0}, "on_each_pair's_order": {"agree": 5, "disagree": 0, "too_close_to_tell": 1}}, "RPBE against r²SCAN": {"on_each_member's_sign": {"agree": 4, "disagree": 0}, "on_each_pair's_order": {"agree": 5, "disagree": 0, "too_close_to_tell": 1}, "mean_difference": -0.1, "mean_absolute_difference_as_percent_of_the_mean_size": 17.5, "mean_absolute_difference_in_changes_between_members_as_percent_of_their_mean_size": 3.4}, "PBEsol against r²SCAN": {"on_each_member's_sign": {"agree": 4, "disagree": 0}, "on_each_pair's_order": {"agree": 5, "disagree": 0, "too_close_to_tell": 1}, "mean_difference": 0.0825, "mean_absolute_difference_as_percent_of_the_mean_size": 14.5, "mean_absolute_difference_in_changes_between_members_as_percent_of_their_mean_size": 3.7}}}, {"quantity": "shift from free Hf(MeCp)2Me(OMe)'s C bonded to H, 2 C and Hf, in eV", "methods_and_checks": ["Plane-wave PAW DFT in VASP 6.6.1, as the difference of total energies with and without a core hole, corrected on a surface for the hole's periodic images. Each functional takes the same structure, which r²SCAN+rVV10 in our DFT code relaxed, mostly from a learned potential's proposal. Each element's binding energies are tied to one measured line, so the functionals' agreement on their size shows little, and it's their changes between members that test them. The runs have a frozen core, and on our test molecules r²SCAN's 2p shifts of Al, Si, P and S were on average 6 to 7% larger than all-electron PySCF's, by up to 0.6 eV, and some metals' were off by as large a share or more. A small shift whose initial- and final-state parts nearly cancel can be off by a larger one. A member with unlike atoms of an element gives the sort that its note names. Unless the quantity names an element, that atom can be of another element from one member to the next, as the one that binds comes first. Outside metals each face has its own zero, its vacuum level, so a change of binding energy between faces includes that of their potentials, and spectra wouldn't show it as it stands. Members can differ in their site and coverage, and their own records have the known errors."], "members": [{"member": "bare Ru(0001)", "note": "1s of C in C13H17HfO, bonded to H, 2 C and Hf, and to Ru of the surface; counted from free Hf(MeCp)2Me(OMe)'s C bonded to H, 2 C and Hf (the mean of 4 such atoms, at 289.76 eV in r²SCAN, which lie from 289.61 to 289.86); its sort is unchecked against measurements", "r²SCAN": -0.24, "RPBE": -0.34, "PBEsol": -0.13}, {"member": "Ru(0001), with a quarter layer of O in hcp hollows (2×2)", "note": "1s of C in C13H17HfO, bonded to H, 2 C and Hf; counted from free Hf(MeCp)2Me(OMe)'s C bonded to H, 2 C and Hf (the mean of 8 such atoms, at 289.80 eV in r²SCAN, which lie from 289.61 to 289.94); its own record has a doubt; its sort is unchecked against measurements", "r²SCAN": 0.01, "RPBE": -0.1, "PBEsol": 0.0}, {"member": "bare Mo(110)", "note": "1s of C in C14H20HfO, bonded to H and 2 C, and to 2 Mo of the surface; counted from free Hf(MeCp)2Me(OMe)'s C bonded to H, 2 C and Hf (the weighted mean of 8 such atoms, at 289.82 eV in r²SCAN, which lie from 289.61 to 289.94); its sort is unchecked against measurements", "r²SCAN": -1.08, "RPBE": -1.13, "PBEsol": -0.9}, {"member": "Mo(110), with half a layer of O in threefold hollows (2×1)", "note": "1s of C in C13H17HfO, bonded to H, 2 C and Hf; counted from free Hf(MeCp)2Me(OMe)'s C bonded to H, 2 C and Hf (the mean of 8 such atoms, at 289.80 eV in r²SCAN, which lie from 289.61 to 289.94); its sort is unchecked against measurements", "r²SCAN": -0.15, "RPBE": -0.26, "PBEsol": -0.17}], "agreement": {"margin": 0.1, "all methods": {"on_each_member's_sign": {"agree": 3, "disagree": 0, "too_close_to_tell": 1}, "on_each_pair's_order": {"agree": 5, "disagree": 0, "too_close_to_tell": 1}}, "RPBE against r²SCAN": {"on_each_member's_sign": {"agree": 3, "disagree": 0, "too_close_to_tell": 1}, "on_each_pair's_order": {"agree": 5, "disagree": 0, "too_close_to_tell": 1}, "mean_difference": -0.0925, "mean_absolute_difference_as_percent_of_the_mean_size": 25.0, "mean_absolute_difference_in_changes_between_members_as_percent_of_their_mean_size": 5.7}, "PBEsol against r²SCAN": {"on_each_member's_sign": {"agree": 3, "disagree": 0, "too_close_to_tell": 1}, "on_each_pair's_order": {"agree": 5, "disagree": 0, "too_close_to_tell": 1}, "mean_difference": 0.065, "mean_absolute_difference_as_percent_of_the_mean_size": 21.6, "mean_absolute_difference_in_changes_between_members_as_percent_of_their_mean_size": 21.4}}}, {"quantity": "shift from free Hf(MeCp)2Me(OMe)'s C bonded to 3 H and O, in eV", "methods_and_checks": ["Plane-wave PAW DFT in VASP 6.6.1, as the difference of total energies with and without a core hole, corrected on a surface for the hole's periodic images. Each functional takes the same structure, which r²SCAN+rVV10 in our DFT code relaxed, mostly from a learned potential's proposal. Each element's binding energies are tied to one measured line, so the functionals' agreement on their size shows little, and it's their changes between members that test them. The runs have a frozen core, and on our test molecules r²SCAN's 2p shifts of Al, Si, P and S were on average 6 to 7% larger than all-electron PySCF's, by up to 0.6 eV, and some metals' were off by as large a share or more. A small shift whose initial- and final-state parts nearly cancel can be off by a larger one. A member with unlike atoms of an element gives the sort that its note names. Unless the quantity names an element, that atom can be of another element from one member to the next, as the one that binds comes first. Outside metals each face has its own zero, its vacuum level, so a change of binding energy between faces includes that of their potentials, and spectra wouldn't show it as it stands. Members can differ in their site and coverage, and their own records have the known errors."], "members": [{"member": "bare Ru(0001)", "note": "1s of C in C13H17HfO, bonded to 3 H and O; counted from free Hf(MeCp)2Me(OMe)'s C bonded to 3 H and O; its sort is unchecked against measurements", "r²SCAN": -0.47, "RPBE": -0.63, "PBEsol": -0.49}, {"member": "Ru(0001), with a quarter layer of O in hcp hollows (2×2)", "note": "1s of C in C13H17HfO, bonded to 3 H and O; counted from free Hf(MeCp)2Me(OMe)'s C bonded to 3 H and O; its sort is unchecked against measurements", "r²SCAN": -0.52, "RPBE": -0.61, "PBEsol": -0.54}, {"member": "Mo(110), with half a layer of O in threefold hollows (2×1)", "note": "1s of C in C13H17HfO, bonded to 3 H and O; counted from free Hf(MeCp)2Me(OMe)'s C bonded to 3 H and O; its sort is unchecked against measurements", "r²SCAN": -0.46, "RPBE": -0.61, "PBEsol": -0.53}], "agreement": {"margin": 0.1, "all methods": {"on_each_member's_sign": {"agree": 3, "disagree": 0}, "on_each_pair's_order": {"agree": 0, "disagree": 0, "too_close_to_tell": 3}}, "RPBE against r²SCAN": {"on_each_member's_sign": {"agree": 3, "disagree": 0}, "on_each_pair's_order": {"agree": 0, "disagree": 0, "too_close_to_tell": 3}, "mean_difference": -0.133, "mean_absolute_difference_as_percent_of_the_mean_size": 27.6, "mean_absolute_difference_in_changes_between_members_as_percent_of_their_mean_size": null}, "PBEsol against r²SCAN": {"on_each_member's_sign": {"agree": 3, "disagree": 0}, "on_each_pair's_order": {"agree": 0, "disagree": 0, "too_close_to_tell": 3}, "mean_difference": -0.0367, "mean_absolute_difference_as_percent_of_the_mean_size": 7.6, "mean_absolute_difference_in_changes_between_members_as_percent_of_their_mean_size": null}}}, {"quantity": "shift from free Hf(MeCp)2Me(OMe)'s C bonded to 3 C and Hf, in eV", "methods_and_checks": ["Plane-wave PAW DFT in VASP 6.6.1, as the difference of total energies with and without a core hole, corrected on a surface for the hole's periodic images. Each functional takes the same structure, which r²SCAN+rVV10 in our DFT code relaxed, mostly from a learned potential's proposal. Each element's binding energies are tied to one measured line, so the functionals' agreement on their size shows little, and it's their changes between members that test them. The runs have a frozen core, and on our test molecules r²SCAN's 2p shifts of Al, Si, P and S were on average 6 to 7% larger than all-electron PySCF's, by up to 0.6 eV, and some metals' were off by as large a share or more. A small shift whose initial- and final-state parts nearly cancel can be off by a larger one. A member with unlike atoms of an element gives the sort that its note names. Unless the quantity names an element, that atom can be of another element from one member to the next, as the one that binds comes first. Outside metals each face has its own zero, its vacuum level, so a change of binding energy between faces includes that of their potentials, and spectra wouldn't show it as it stands. Members can differ in their site and coverage, and their own records have the known errors."], "members": [{"member": "bare Ru(0001)", "note": "1s of C in C13H17HfO, bonded to 3 C and Hf; counted from free Hf(MeCp)2Me(OMe)'s C bonded to 3 C and Hf; its sort is unchecked against measurements", "r²SCAN": -0.21, "RPBE": -0.35, "PBEsol": -0.16}, {"member": "Ru(0001), with a quarter layer of O in hcp hollows (2×2)", "note": "1s of C in C13H17HfO, bonded to 3 C and Hf; counted from free Hf(MeCp)2Me(OMe)'s C bonded to 3 C and Hf; its sort is unchecked against measurements", "r²SCAN": -0.05, "RPBE": -0.16, "PBEsol": -0.05}, {"member": "bare Mo(110)", "note": "1s of C in C14H20HfO, bonded to 3 C, and to Mo of the surface; counted from free Hf(MeCp)2Me(OMe)'s C bonded to 3 C and Hf; its sort is unchecked against measurements", "r²SCAN": -1.43, "RPBE": -1.49, "PBEsol": -1.26}, {"member": "Mo(110), with half a layer of O in threefold hollows (2×1)", "note": "1s of C in C13H17HfO, bonded to 3 C and Hf; counted from free Hf(MeCp)2Me(OMe)'s C bonded to 3 C and Hf; its sort is unchecked against measurements", "r²SCAN": 0.06, "RPBE": -0.07, "PBEsol": 0.03}], "agreement": {"margin": 0.1, "all methods": {"on_each_member's_sign": {"agree": 2, "disagree": 0, "too_close_to_tell": 2}, "on_each_pair's_order": {"agree": 5, "disagree": 0, "too_close_to_tell": 1}}, "RPBE against r²SCAN": {"on_each_member's_sign": {"agree": 2, "disagree": 0, "too_close_to_tell": 2}, "on_each_pair's_order": {"agree": 5, "disagree": 0, "too_close_to_tell": 1}, "mean_difference": -0.11, "mean_absolute_difference_as_percent_of_the_mean_size": 25.1, "mean_absolute_difference_in_changes_between_members_as_percent_of_their_mean_size": 5.6}, "PBEsol against r²SCAN": {"on_each_member's_sign": {"agree": 2, "disagree": 0, "too_close_to_tell": 2}, "on_each_pair's_order": {"agree": 5, "disagree": 0, "too_close_to_tell": 1}, "mean_difference": 0.0475, "mean_absolute_difference_as_percent_of_the_mean_size": 14.3, "mean_absolute_difference_in_changes_between_members_as_percent_of_their_mean_size": 14.0}}}, {"quantity": "shift from free Hf(MeCp)2Me(OMe)'s C bonded to 3 H and C, in eV", "methods_and_checks": ["Plane-wave PAW DFT in VASP 6.6.1, as the difference of total energies with and without a core hole, corrected on a surface for the hole's periodic images. Each functional takes the same structure, which r²SCAN+rVV10 in our DFT code relaxed, mostly from a learned potential's proposal. Each element's binding energies are tied to one measured line, so the functionals' agreement on their size shows little, and it's their changes between members that test them. The runs have a frozen core, and on our test molecules r²SCAN's 2p shifts of Al, Si, P and S were on average 6 to 7% larger than all-electron PySCF's, by up to 0.6 eV, and some metals' were off by as large a share or more. A small shift whose initial- and final-state parts nearly cancel can be off by a larger one. A member with unlike atoms of an element gives the sort that its note names. Unless the quantity names an element, that atom can be of another element from one member to the next, as the one that binds comes first. Outside metals each face has its own zero, its vacuum level, so a change of binding energy between faces includes that of their potentials, and spectra wouldn't show it as it stands. Members can differ in their site and coverage, and their own records have the known errors."], "members": [{"member": "bare Ru(0001)", "note": "1s of C in C13H17HfO, bonded to 3 H and C; the mean of 1 at -0.50 and 1 at -0.70 in r²SCAN; counted from free Hf(MeCp)2Me(OMe)'s C bonded to 3 H and C; its sort is unchecked against measurements", "r²SCAN": -0.6, "RPBE": -0.75, "PBEsol": -0.58}, {"member": "Ru(0001), with a quarter layer of O in hcp hollows (2×2)", "note": "1s of C in C13H17HfO, bonded to 3 H and C; the mean of 1 at -0.30 and 1 at -0.76 in r²SCAN; counted from free Hf(MeCp)2Me(OMe)'s C bonded to 3 H and C; its sort is unchecked against measurements", "r²SCAN": -0.53, "RPBE": -0.64, "PBEsol": -0.54}, {"member": "Mo(110), with half a layer of O in threefold hollows (2×1)", "note": "1s of C in C13H17HfO, bonded to 3 H and C; the mean of 1 at -0.28 and 1 at 0.55 in r²SCAN; counted from free Hf(MeCp)2Me(OMe)'s C bonded to 3 H and C; its own record has a doubt; its sort is unchecked against measurements. With a hole in every cell the work function is under 2 eV, so the species probably draws too many electrons.", "r²SCAN": 0.14, "RPBE": 0.05, "PBEsol": 0.12}], "agreement": {"margin": 0.1, "all methods": {"on_each_member's_sign": {"agree": 2, "disagree": 0, "too_close_to_tell": 1}, "on_each_pair's_order": {"agree": 2, "disagree": 0, "too_close_to_tell": 1}}, "RPBE against r²SCAN": {"on_each_member's_sign": {"agree": 2, "disagree": 0, "too_close_to_tell": 1}, "on_each_pair's_order": {"agree": 2, "disagree": 0, "too_close_to_tell": 1}, "mean_difference": -0.117, "mean_absolute_difference_as_percent_of_the_mean_size": 27.6, "mean_absolute_difference_in_changes_between_members_as_percent_of_their_mean_size": 8.1}, "PBEsol against r²SCAN": {"on_each_member's_sign": {"agree": 3, "disagree": 0}, "on_each_pair's_order": {"agree": 2, "disagree": 0, "too_close_to_tell": 1}, "mean_difference": -0.00333, "mean_absolute_difference_as_percent_of_the_mean_size": 3.9, "mean_absolute_difference_in_changes_between_members_as_percent_of_their_mean_size": 5.4}}}, {"quantity": "shift from the substrate's own line, of a surface atom that the species has changed, in eV", "methods_and_checks": ["Plane-wave PAW DFT in VASP 6.6.1, as the difference of total energies with and without a core hole, corrected on a surface for the hole's periodic images. Each functional takes the same structure, which r²SCAN+rVV10 in our DFT code relaxed, mostly from a learned potential's proposal. Each element's binding energies are tied to one measured line, so the functionals' agreement on their size shows little, and it's their changes between members that test them. The runs have a frozen core, and on our test molecules r²SCAN's 2p shifts of Al, Si, P and S were on average 6 to 7% larger than all-electron PySCF's, by up to 0.6 eV, and some metals' were off by as large a share or more. A small shift whose initial- and final-state parts nearly cancel can be off by a larger one. A member with unlike atoms of an element gives the sort that its note names. Unless the quantity names an element, that atom can be of another element from one member to the next, as the one that binds comes first. Outside metals each face has its own zero, its vacuum level, so a change of binding energy between faces includes that of their potentials, and spectra wouldn't show it as it stands. Members can differ in their site and coverage, and their own records have the known errors."], "members": [{"member": "bare Ru(0001)", "note": "3d5/2 of surface Ru bonded to 9 Ru, and to C of the species; its sort is unchecked against measurements", "r²SCAN": -0.29, "RPBE": -0.29, "PBEsol": -0.27}, {"member": "Ru(0001), with a quarter layer of O in hcp hollows (2×2)", "note": "3d5/2 of surface Ru bonded to 9 Ru, and to C of the species; its sort is unchecked against measurements", "r²SCAN": -0.35, "RPBE": -0.33, "PBEsol": -0.32}, {"member": "bare Mo(110)", "note": "3d5/2 of surface Mo bonded to 10 Mo, and to 2 C of the species; its sort is unchecked against measurements", "r²SCAN": -0.2, "RPBE": -0.21, "PBEsol": -0.2}, {"member": "Mo(110), with half a layer of O in threefold hollows (2×1)", "note": "3d5/2 of surface Mo bonded to O and 10 Mo, and to C of the species; its sort is unchecked against measurements", "r²SCAN": 0.24, "RPBE": 0.19, "PBEsol": 0.18}], "agreement": {"margin": 0.1, "all methods": {"on_each_member's_sign": {"agree": 4, "disagree": 0}, "on_each_pair's_order": {"agree": 4, "disagree": 0, "too_close_to_tell": 2}}, "RPBE against r²SCAN": {"on_each_member's_sign": {"agree": 4, "disagree": 0}, "on_each_pair's_order": {"agree": 4, "disagree": 0, "too_close_to_tell": 2}, "mean_difference": -0.01, "mean_absolute_difference_as_percent_of_the_mean_size": 7.4, "mean_absolute_difference_in_changes_between_members_as_percent_of_their_mean_size": 11.8}, "PBEsol against r²SCAN": {"on_each_member's_sign": {"agree": 4, "disagree": 0}, "on_each_pair's_order": {"agree": 4, "disagree": 0, "too_close_to_tell": 2}, "mean_difference": -0.0025, "mean_absolute_difference_as_percent_of_the_mean_size": 10.2, "mean_absolute_difference_in_changes_between_members_as_percent_of_their_mean_size": 15.6}}}]}